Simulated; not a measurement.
{"fragment": "Ru(tmm)(CO)3", "formula": "RuC7H6O3", "covered_by": "CH3*, 10 in the cell, or 6.2 a nm²", "abbreviations": {"tmm": "trimethylenemethane, C4H6"}, "face": "RuAl(100)", "about": "Part of a network of reactions for the thermal atomic layer deposition of RuAl on itself. The slab was cut from the crystal at rev-vdW-DF2's lattice (a = 2.993 Å), and is 8.8 Å thick, with its lowest 57% of atoms held and Al outermost. In rev-vdW-DF2 it had the lowest surface energy of 8 endings of 5 low-index faces that aren't polar, each in its smallest cell, at chemical potentials midway between those of the film's equilibria with its two neighbouring solids. In rev-vdW-DF2's tests of this slab with Cl, CO and an adatom, a finer k-mesh than the energies' moved an energy of adsorption by up to 0.02 eV (0.9%), a wider cell (where the site was the same) by 0.02 eV (0.9%), and more held layers by 0.02 eV (1.2%), where the percentages are of those energies' mean size.", "method": "Plane-wave PAW DFT in our DFT code. rev-vdW-DF2 made the structures and vibrations, from starts that learned potentials proposed, and r²SCAN+rVV10, optB88-vdW and RPBE are single points on those structures. optB88-vdW is close kin to rev-vdW-DF2, so their agreement shows little. RPBE has no dispersion, so it binds large fragments too weakly, to the slab and to each other. A star marks what is adsorbed. Energies are electronic, with no zero-point energy unless they say so. PET-MAD ran with D3 dispersion. The slab is Al72Ru54, with its lowest 72 atoms held, in a cell of 1.61 nm² by 30 Å, with a dipole correction. Its k-mesh is 2×2 shifted for structures and 3×3 for energies, which are extrapolated from a Gaussian smearing of 0.2 eV. Each energy had a search for lower electronic states. rev-vdW-DF2's also tested for a magnet, and the other methods have spin only where it found one. In a bond or a structure the slab's atoms are marked (s) and the layer's (l), and z is from the slab's highest atom under the layer alone. Atoms count as bonded within 1.22 times the sum of their covalent radii plus 0.1 Å, and hollows of different stacking aren't told apart. Wavenumbers are with the slab held still, so by the reduced mass the stretch of a bond to one of its atoms is too low, by up to about half where that atom is much the lighter. The layer is held still too, so the stretch of a heavy atom's bond to one of its light atoms can be several times too low. The layer's copies are spectators, and whatever the equation names is added to them. Every structure has that same count, which stay whole on the slab but are arranged anew, and its energy is taken against the layer alone, as its own search arranged it, which needn't be the lowest way. What is added can squeeze the spectators into the rest of a small cell, which can cost more than on a wide face at this coverage. Only a metal atom that is added, bare or in a complex, may bond to spectators, and not if one of its ligands is their like. Any other bond to one counts as another species, and so as another step. Whether such a layer would form, or last at a process's temperature, isn't tested here.", "the_layer_alone_in_rev-vdW-DF2": {"copies_by_their_bonds": {"C to 1 Al": 10}}, "known_errors": ["Against 9 binding energies of H, O and small molecules on Ru, Rh and Ir, derived from measurements, the mean absolute error was 0.33 eV (29% of the mean size) in rev-vdW-DF2, 0.49 (43%) in r²SCAN+rVV10, 0.33 (29%) in optB88-vdW and 0.29 (25%) in RPBE. In rev-vdW-DF2, all of them were too strong. RPBE's error is mostly that of NH₃ and two alkanes, which it binds too weakly or not at all. In rev-vdW-DF2, 7 differences between them of over 0.2 eV (0.61 on average) were 25% off, and 100% had the right sign. So rev-vdW-DF2 missed our pass mark (0.2 eV and 25%, with differences under 50% off and 85% right in sign). Trends between faces are barely tested. No measured case had a halogen, a precursor or a large ligand, or was on Mo or a compound.", "In all 26 whole reactions that were checked against tabulated enthalpies (of metal halides, carbonyls and RuO₄), all four methods put the way from the gaseous precursor to the film too far uphill, by a mean 1.6 to 1.9 eV a molecule (47% to 57% of the mean size). Their spread doesn't show this error, and how it's shared among the steps is unknown.", "That check is of clean faces. Among spectators only two values were checked, water's binding among O on Ru and CO's barrier to burning among O on Rh (with 0.44 of a layer, against the measured 0.5), and the mean absolute error was 0.18 eV (20% of the mean size) in rev-vdW-DF2, 0.33 (37%) in r²SCAN+rVV10, 0.18 (21%) in optB88-vdW and 0.27 (30%) in RPBE. These are too few for a pass.", "A lower arrangement may exist. A fragment that is no step's reactant has seldom had such a start.", "Of 161 random states and tops on covered faces, a search twice as long from another seed found one lower by over 0.1 eV for 29 (18%), by 1.12 eV at most, and only a higher one for 25. It found one for 1 of the 2 that had none.", "In 14 random cases with no spin in the narrower cells, VASP's r²SCAN+rVV10 gave the saddles' heights over their two ends within 0.008 eV of this program's on average (1.0% of their mean size), and 0.04 eV at worst."], "search": "The learned potential PET-MAD relaxed 56 starts, and then 32 changes to the lowest. The starts brought the free molecule down onto the layer or into a hole in it, or took its poses from the clean face, so a lower form may lie behind a barrier. Another learned potential relaxed the lowest again. DFT relaxed 5 of the proposed structures.", "reaction": "Ru(tmm)(CO)3(g) → Ru(tmm)(CO)3*", "its_energy_eV": {"covered": {"rev-vdW-DF2": -0.62, "r²SCAN+rVV10": -0.82, "optB88-vdW": -0.83, "RPBE": 0.54, "range": "1.37 eV, 195% of their mean size (0.21 eV without RPBE)", "signs": "differ, but only by RPBE's"}, "clean": {"rev-vdW-DF2": -1.53, "r²SCAN+rVV10": -1.53, "optB88-vdW": -1.71, "RPBE": -0.26}}, "rise_from_the_clean_face_eV": {"rev-vdW-DF2": 0.91, "r²SCAN+rVV10": 0.71, "optB88-vdW": 0.88, "RPBE": 0.8, "range": "0.20 eV, 24% of their mean size (0.20 eV without RPBE)", "signs": "agree"}, "in_rev-vdW-DF2": {"bonded": "O to 1 Al", "bonded_on_the_clean_face": "Ru to 1 Al; C to 1 Al; O to 1 Al (×2)", "bonds_to_the_slab_Å": {"O13–Al(s)": [2.05]}, "own_bonds_Å": {"Ru1–C2": 2.25, "Ru1–C5": 2.09, "C2–C5": 1.43, "Ru1–C6": 2.26, "C5–C6": 1.43, "Ru1–C9": 2.25, "C5–C9": 1.43, "Ru1–C12": 1.88, "C12–O13": 1.18, "Ru1–C14": 1.93, "C14–O15": 1.15, "Ru1–C16": 1.93, "C16–O17": 1.15}, "bader_charge_e": -0.09, "bader_charges_e": {"Ru1": 0.87, "C2": -0.15, "C5": -0.06, "C6": -0.15, "C9": -0.15, "C12": 0.86, "O13": -1.29, "C14": 0.96, "O15": -1.11, "C16": 0.96, "O17": -1.11}, "work_function_eV": {"the_layer_alone": 5.01, "with_it": 4.28}, "wavenumbers_cm-1": "26 29 34 58 65 72 80 96 105 111 160 163 336 339 380 415 419 422 447 449 458 461 505 534 537 542 750 772 802 804 885 896 912 939 975 1014 1018 1335 1336 1452 1454 1464 1850 2002 2050 3048 3051 3054 3140 3141 3143", "to_the_nearest_spectators_Å": ["H10–H(l) 2.59", "C12–H(l) 2.60", "C12–H(l) 2.65"], "structure_Å": "Ru1 0.00 0.00 4.82; C2 2.11 -0.60 5.35; H3 2.62 -1.10 4.54; H4 2.66 0.19 5.86; C5 1.08 -1.30 6.07; C6 0.34 -0.50 7.00; H7 0.86 0.29 7.55; H8 -0.53 -0.93 7.49; C9 0.28 -2.19 5.28; H10 0.75 -2.75 4.46; H11 -0.59 -2.66 5.72; C12 0.12 -0.05 2.95; O13 0.18 -0.08 1.78; C14 -1.93 0.00 4.93; O15 -3.08 -0.03 5.02; C16 0.24 1.91 5.00; O17 0.40 3.04 5.13; Al(s) 0.18 -0.16 -0.27; H(l) 1.22 -4.21 2.38; H(l) -1.48 -2.06 2.54; H(l) 1.72 -2.10 2.47"}, "run_times": ["a search for a fragment's layers with the learned potential PET-MAD (214 atoms): 13,337 s on 16 vCPUs (Intel Xeon).", "anneals by molecular dynamics, and relaxations with a learned potential, and not DFT (166 atoms): 128 s on one shared H100.", "relaxations with a learned potential, and not DFT, 2 runs (166 to 183 atoms): 1 to 3 s each on one shared H100.", "rev-vdW-DF2 relaxation of a slab in our DFT code, 9 runs (166 to 183 atoms): 156 to 1,602 s each on 16 vCPUs (AMD EPYC, Intel Xeon).", "rev-vdW-DF2 single point on a slab in our DFT code, with a search for lower electronic states, 4 runs (166 to 183 atoms): 47 to 660 s each on 16 vCPUs (AMD EPYC, Intel Xeon).", "a search for a fragment's poses with the learned potential PET-MAD (143 atoms): 1,227 s on 16 vCPUs (AMD EPYC).", "a search for a fragment's poses among spectators with the learned potential PET-MAD (183 atoms): 1,480 s on 16 vCPUs (Intel Xeon).", "r²SCAN+rVV10 single point on a slab in our DFT code, with a search for lower electronic states, 2 runs (166 to 183 atoms): 341 to 496 s each on 16 vCPUs (Intel Xeon).", "optB88-vdW single point on a slab in our DFT code, with a search for lower electronic states, 2 runs (166 to 183 atoms): 122 to 135 s each on 16 vCPUs (AMD EPYC, Intel Xeon).", "RPBE single point on a slab in our DFT code, with a search for lower electronic states, 2 runs (166 to 183 atoms): 123 to 164 s each on 16 vCPUs (Intel Xeon).", "rev-vdW-DF2 force constants of an adsorbate by finite differences in our DFT code, 3 runs (183 atoms): 1,096 to 4,090 s each on 16 vCPUs (AMD EPYC, Intel Xeon)."]}